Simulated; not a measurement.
{"formula": "Rb3KMn2Cl8", "space_group": "P-3m1", "property": "altermagnetism and spin splitting", "method": {"name": "r²SCAN+U+rVV10 (U = 1.7 eV on Mn)", "program": "dft", "known_error": "Its classing of a given order agreed with a second analysis for all 137 antiferromagnets in our tests, so it is as sure as the calculated order and structure."}, "notes": ["These values belong to the calculated collinear order, which may well not be the real one, and another order would have others.", "The remaining notes are on the crystal's structure and ground state.", "In our tests on five chlorides and bromides, the gap in r²SCAN with a U was up to 1.5 eV too narrow.", "r²SCAN+U+rVV10 can choose the wrong magnetic order, or give one to a crystal that really has none."], "caution": "The crystal's structure or ground state is in some doubt; see the notes after the results.", "structure": {"cell": {"a": 7.461, "c": 9.326}, "sites": [["Rb", "1a", 0, 0, 0], ["Rb", "2d", "1/3", "2/3", 0.3975], ["K", "1b", 0, 0, 0.5], ["Mn", "2d", "1/3", "2/3", 0.8199], ["Cl", "2d", "1/3", "2/3", 0.0663], ["Cl", "6i", 0.1704, 0.8296, 0.7037]], "relaxed_in": "r²SCAN+U+rVV10 (U = 1.7 eV on Mn)", "starting_structure": "a calculated one from the Alexandria database"}, "values": {"is_altermagnet": false, "largest_spin_moment_within_a_sphere_μB": 4.27}, "ground_state": {"method": "r²SCAN+U+rVV10", "program": "dft", "energy_above_hull_meV_per_atom": 90, "magnetic_order": "antiferromagnetic", "kind_of_order_is_decided_in_this_method": false}, "notes_on_the_results": {"notes": ["In the calculated order, spins are opposed in all of the Mn–Mn pairs at 5.46 Å and in all at 7.36 Å. The real crystal's pattern can be another.", "It isn't an altermagnet, since an inversion takes one spin's atoms to the other's, which makes the two spins' bands the same at every k-point. None of the orders that were searched is one.", "The remaining notes are on the crystal's structure and ground state.", "The magnetic order is undecided, since the lowest states are too close to rank with confidence.", "The gap depends on the order: in r²SCAN+U+rVV10 and on the same k-points, another state, with a net moment of 10.0 μB per formula unit, has a gap that is 0.08 eV narrower."]}}